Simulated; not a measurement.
{"formula": "CoB", "space_group": "Pnma", "property": "relaxed structure and ground state", "method": {"name": "PBE", "program": "VASP 6.6.1", "in_general": "The crystal is relaxed with density functional theory in VASP, a plane-wave PAW code, using PBE, a GGA functional, with spin. DFT starts from a learned potential's guess (PET-MAD or PET-OMat) where that lies near the starting structure, and from the starting structure too where the guess goes far. A few collinear magnetic orders are tried wherever a moment survives, and the relaxation keeps the starting symmetry unless such an order lowers it. All this is at 0 K, for perfectly ordered crystals, without zero-point energy, spin–orbit coupling, a Hubbard U or long-range dispersion forces. VASP gives the energies, forces and stresses, and our own optimiser moves the atoms and the cell, with the stress corrected for the finite cutoff."}, "values": {"volume_Å3_per_atom": 7.75, "density_g_per_cm3": 7.47, "formation_energy_eV_per_atom": -0.396, "band_gap_eV": 0.0, "magnetic_order": "none"}, "structure": {"cell": {"a": 5.168, "b": 3.063, "c": 3.916}, "sites": [["Co", "4c", 0.1769, 0.25, 0.1271], ["B", "4c", 0.0319, 0.25, 0.6238]], "relaxed_in": "PBE", "starting_structure": "a measured one from the Crystallography Open Database", "before_relaxation": {"space_group": "Pnma", "cell": {"a": 5.243, "b": 3.037, "c": 3.948}, "sites": [["Co", "4c", 0.18, 0.25, 0.125], ["B", "4c", 0.037, 0.25, 0.64]]}}, "measured": ["Measured at an unlisted temperature: a = 5.243 Å, b = 3.037 Å and c = 3.948 Å (Wyckoff, Crystal Structures, volume 1, 1963; COD 9008945). The relaxed volume is 1.4% smaller. In the measured cell, the relaxed fractional coordinates put every atom within 0.07 Å of its measured place. One B atom's 2 nearest B in the measured crystal lie at a mean of 1.92 Å, and in the relaxed one the same atoms lie at a mean of 1.84 Å. Either the calculation or the measurement may be at fault, since published coordinates are often much less sure than the cell."], "notes_on_the_results": {"notes": ["Relaxed CoB: space group Pnma, 8 atoms in the primitive cell, 7.75 Å³ per atom, 7.47 g/cm³", "Neighbours: Co has 7 B (2 at 2.08, 3 at 2.11 and 2 at 2.15 Å) and 8 Co (2 at 2.58, 4 at 2.60 and 2 at 2.76 Å). B has 2 B at 1.84 Å (112° apart) and 7 Co (2 at 2.08, 3 at 2.11 and 2 at 2.15 Å).", "Formation energy: −0.396 eV per atom, from ferromagnetic hcp Co (space group P6_3/mmc) and α-rhombohedral B (space group R-3m).", "Magnetism: no moments. No lower state came from starting with parallel or opposed spins.", "Band gap (PBE): none, as the valence and conduction bands overlap, by at least 0.14 eV. The density of states at the Fermi level, averaged over about 0.1 eV, is 0.14 per eV per atom."]}, "run_times": {"this_calculation": ["VASP, PBE single point, 8 runs (8 atoms): from 23 s (72 k-points, spin-polarised, light settings) to 54 s (336 k-points, spin-polarised, light settings) on 16 vCPUs, summing to 4.5 min.", "VASP, PBE single point, 2 runs (16 atoms, 192 k-points, spin-polarised, light settings): 1.7 to 1.9 min each on 32 vCPUs (AMD EPYC).", "The learned potential PET-OMat, finite-difference Hessian to precondition DFT's relaxation (8 atoms): 8 s on 4 vCPUs (Intel Xeon).", "VASP, PBE relaxation (8 atoms, 320 k-points, 3 steps): 74 s on 16 vCPUs (AMD EPYC).", "VASP, PBE single point with band energies (8 atoms, 756 k-points, bands at 1,318 k-points): 3.6 min on 16 vCPUs (Intel Xeon).", "Together these used 4.4 vCPU-hours."]}}